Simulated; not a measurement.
{"formula": "Tl2CaPaS4", "space_group": "P2/m", "property": "electric field gradients and quadrupole couplings", "method": {"name": "r²SCAN+rVV10", "program": "dft", "known_error": "In our tests on 74 crystals, none a known magnet or with a U, 83 quadrupole couplings lay typically 10% from the measured ones, but small ones can be far off, and in four salts with nearly degenerate d orbitals Fe's Mössbauer splittings were mostly 1.6 to 3 times too large."}, "notes": ["The gradients are for atoms at rest. Vzz is the tensor's principal value of largest size. A coupling is the size of eQVzz/h, for the isotope's tabulated quadrupole moment Q (Stone, IAEA, INDC(NDS)-0833, 2021). A site's number counts its element's sites in the structure's order.", "Spin–orbit coupling is left out, which can move the gradients at and beside Tl and Pa. In our tests it moved some heavy elements' by next to nothing, and Bi's in Bi₂Se₃ by over half.", "We haven't compared a gradient at Tl1 and Tl2 with measurement, so the known error doesn't cover it.", "The gradients are those of the magnetic state, whose order, uneven filling of the orbitals or slight distortion can give a site a gradient or an asymmetry that the structure's symmetry forbids. Where it makes a site's atoms differ, the largest is given. An NQR line leaves out the hyperfine field of that order, which would split it.", "The remaining notes are on the crystal's structure and ground state.", "Few compounds of Pa have been made, so a missing competing phase is likelier than usual.", "A partly filled 5f shell has several states in r²SCAN, and a calculation can end in one that is up to 0.1 eV per atom above the lowest, with another gap and another ranking of the magnetic orders.", "r²SCAN puts the filled 5f levels of protactinium too high and the empty ones too low, which can close a gap.", "r²SCAN+rVV10 can give a metal moments that are too large, or that the real one lacks, and can choose the wrong order."], "caution": "Some of these results are doubtful; see the notes after them.", "values": {"sites": {"Tl1": {"Vzz_1e21_V_per_m2": -5.19, "asymmetry": 0.62}, "Tl2": {"Vzz_1e21_V_per_m2": -7.01, "asymmetry": 0.4}, "Ca": {"Vzz_1e21_V_per_m2": 1.1, "asymmetry": 0.28, "isotope": "43Ca", "quadrupole_coupling_size_MHz": 1.09, "highest_NQR_line_MHz": 0.231}, "Pa": {"Vzz_1e21_V_per_m2": null}, "S1": {"Vzz_1e21_V_per_m2": 1.59, "asymmetry": 0.39, "Vzz_axis": "at 68° to its shortest bond (to Pa)", "isotope": "33S", "quadrupole_coupling_size_MHz": 2.67, "highest_NQR_line_MHz": 1.37}, "S2": {"Vzz_1e21_V_per_m2": 1.18, "asymmetry": 0.12, "Vzz_axis": "at 59° to its shortest bond (to Pa)", "isotope": "33S", "quadrupole_coupling_size_MHz": 1.97, "highest_NQR_line_MHz": 0.989}}}, "structure": {"cell": {"a": 7.023, "b": 4.032, "c": 7.813, "beta": 107.08}, "sites": [["Tl", "1a", 0, 0, 0], ["Tl", "1e", 0.5, 0.5, 0], ["Ca", "1f", 0, 0.5, 0.5], ["Pa", "1g", 0.5, 0, 0.5], ["S", "2m", 0.2485, 0, 0.7004], ["S", "2n", 0.2741, 0.5, 0.2964]], "relaxed_in": "r²SCAN+rVV10", "starting_structure": "a calculated one from the Alexandria database"}, "ground_state": {"method": "r²SCAN+rVV10", "program": "dft", "energy_above_hull_meV_per_atom": 30, "magnetic_order": "antiferromagnetic", "kind_of_order_is_decided_in_this_method": false}, "notes_on_the_results": {"notes": ["In 10²¹ V/m², Vzz comes out as +8.19 (asymmetry 0.72) at Pa. That isn't given as a value, since the f shell may be partly filled, and this calculation can't be relied on for which of its orbitals are filled.", "At S2, a coarser mesh of k-points changes the gradient by 11%.", "By Löwdin's projections, S1's p orbital along the axis of Vzz holds 1.54 electrons, and the two across it 1.57 each on average; S2's p orbital along the axis of Vzz holds 1.51 electrons, and the two across it 1.54 each on average. These counts move charge from anions to cations, so they compare only between sites with like neighbours, and to about 0.03 electron. In our tests an imbalance of under 0.2 electron followed the gradient poorly.", "At Tl1, Tl2 and Ca, a coarser mesh of k-points may change the gradient by up to a quarter, or by 0.04 × 10²¹ V/m² where it is small.", "The remaining notes are on the crystal's structure and ground state.", "The ground state's moments on protactinium are the spins alone, without the orbital moments that spin–orbit coupling brings. The real moments on protactinium, and their order, may be quite different, or they may vanish.", "The magnetic order is undecided, since the lowest states are too close to rank with confidence.", "Spin–orbit coupling takes the ground state's density of states at the Fermi level from 0.23 to 0.50 per eV per atom."]}, "run_times": {"this_property": ["r²SCAN+rVV10 single point with electric field gradients, 2 runs (16 atoms, spin-polarised): 4.2 min (216 k-points) and 4.9 min (432 k-points) on 16 vCPUs (Intel Xeon).", "r²SCAN+rVV10 single point (16 atoms, 216 k-points, spin-polarised): 3.0 min on 16 vCPUs (Intel Xeon).", "Together these used 3.2 vCPU-hours."]}}